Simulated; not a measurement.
{"material": "amorphous SiO₂/largely crystalline HfO₂ with an oxide layer of Pr", "family": "dipole layers between amorphous silica and largely crystalline hafnia", "design": {"dopant": "Pr", "codopant": null, "share": 50}, "added_cations_1e14_per_cm2": {"Pr": 7.26}, "method": "Learned potentials made this structure. NEP89 quenched the two films, and PET-MAD relaxed them, and then, with every mass set to 25 u, melted the middle of the stack at 5000 K, held it at 3200 K for 4.5 ps, cooled it to 1400 K in 9 ps and then to 100 K, and relaxed it. r²SCAN in our DFT code at 500 eV (PAW, Γ point, dipole correction) then relaxed it for up to 12 steps, towards 0.12 eV/Å. Atoms tagged 0 stayed where the potentials put them, and those tagged 2 moved as one body. The undoped stacks' and crystalline oxides' values were calculated beforehand in our DFT code, with the same PAW files. A threshold shift is the vacuum step of a blank, which is the same stack with a layer of HfO₂, less this stack's. The learned potential is poor for open 4f shells, so it melted La in place of Pr, and only the DFT relaxation tells the two apart. There Pr is trivalent, with its 4f electrons held in the core, so their levels are left out of the gap.", "check_against_measurements": "This method missed its check: for six elements, differences between mean shifts were 0.32 V off, where 0.25 was allowed and predicting no change gives 0.44. That supports a large change's direction, and not its size. The other quantities are unchecked. No measured shift was compared for Pr.", "limits": "There is no silicon channel, gate metal or fixed charge, and the layer was put at the interface by hand. The potentials have no explicit long-range electrostatics. PET-MAD's energies favour large dipoles more than r²SCAN's do, so it probably exaggerates differences between layers. The slab's free faces can set its gap. The melt's height is fixed by an assumed volume for each oxide, which the added thickness mostly repeats.", "note": "This is one small glass. Its step scatters from glass to glass by 0.6 to 1.2 V, depending on the layer, so only the mean of many is a prediction. A state's shares are as our DFT code divides it among the atoms, and another division would give other shares.", "caution": "Some of these results are doubtful; see the notes after them.", "zero_of_the_shifts": "The blank only adds HfO₂ to HfO₂, which should shift nothing, yet its vacuum step lies 0.26 ± 0.05 V from that of the stack with no layer, for an unknown cause. So the zero of these shifts is unsure by about that much, and those from the blank were mostly more negative than the measured ones.", "threshold_shift_of_all_cells_V": {"mean": -0.682, "standard_error": 0.071, "cells": 128, "mean_from_the_stack_with_no_layer": -0.417}, "r2SCAN": {"vacuum_step_hafnia_less_silica_eV": -0.938, "slab_gap_eV": 4.235, "highest_filled_state_shares": {"O": 0.92, "Si": 0.01, "Hf": 0.01, "Pr": 0.06}, "lowest_empty_state_shares": {"O": 0.43, "Si": 0.01, "Hf": 0.41, "Pr": 0.15}, "threshold_shift_V": -0.99, "largest_force_left_eV_per_angstrom": 0.075, "dopants": {"Pr": {"effective_coordination_number": 5.16, "oxygen_bond_angstrom": 2.391, "share_of_its_oxygens_on_Si": 0.38, "share_of_its_oxygens_on_Hf": 0.62}}, "Si_O_Si_bridges": 43, "oxygens_on_one_Si": 10, "O_O_bonds": 0}, "structure_from_the_learned_potentials": {"cell_angstrom": [10.5, 10.5, 29.0], "elements": "O O O O Si O O Si Si Si O O Si O O O O Si Si O O O O O Si Si O Si O O O O O Si Si Si O Si Si Si Si O O O O O O Si O O O O O O O O O O Si Si Si O O Si O O Si O O O Si O O O O O Hf O O Hf O O O O Hf O O O O O O O Hf O Hf O Hf O O Hf O O Hf Hf Hf Hf O Hf Hf O O Hf O O Hf O O O O O O Hf Hf O Hf O O O O O Hf Hf Hf O O Hf O Hf O O Hf O O O Pr O O O O O O O Pr Pr O O Pr O O Pr Pr Pr O Pr", "tags": "10110100000110001001000101100101011111111000110110010101111011101001000121111222212212211111221112221112111221121212212121112112121222221221122211111111111111111111", "positions_angstrom": [[3.082, 7.895, 9.32], [8.428, 9.501, 7.195], [1.069, 2.668, 9.503], [9.955, 4.332, 10.876], [6.46, 1.243, 5.718], [9.036, 8.678, 11.885], [7.334, 5.438, 5.435], [0.918, 10.482, 6.232], [5.293, 10.36, 7.963], [8.407, 6.592, 5.894], [3.147, 2.494, 5.801], [8.176, 6.306, 11.015], [7.87, 7.938, 11.02], [2.041, 4.934, 5.771], [6.105, 4.55, 7.685], [6.341, 0.931, 7.311], [4.724, 10.071, 9.508], [0.314, 2.493, 8.045], [7.405, 8.448, 7.89], [1.957, 10.196, 9.724], [0.814, 1.424, 6.955], [8.409, 8.034, 5.063], [5.873, 8.886, 7.502], [4.643, 5.208, 9.91], [0.693, 5.272, 6.639], [3.339, 9.366, 10.051], [3.171, 3.056, 14.239], [3.574, 0.929, 5.846], [9.287, 2.164, 8.438], [5.331, 2.723, 9.429], [3.861, 0.274, 7.322], [3.363, 3.768, 11.639], [2.281, 0.068, 5.334], [0.66, 9.467, 9.042], [2.834, 10.211, 13.023], [8.442, 4.763, 11.36], [8.236, 1.939, 13.758], [1.738, 6.888, 9.238], [8.976, 1.139, 9.646], [8.173, 3.492, 14.222], [2.714, 2.754, 12.695], [7.872, 6.982, 7.386], [10.147, 10.115, 5.284], [5.003, 0.852, 5.048], [3.346, 9.283, 11.714], [0.544, 7.95, 9.613], [0.218, 3.897, 7.304], [6.476, 2.39, 10.551], [1.121, 2.778, 12.304], [9.927, 5.966, 5.868], [1.153, 6.205, 7.867], [6.49, 8.304, 11.735], [7.592, 0.254, 5.058], [1.286, 10.171, 13.497], [3.555, 4.084, 7.812], [7.406, 1.125, 9.969], [3.851, 6.237, 12.321], [5.923, 1.955, 11.966], [0.283, 2.949, 10.918], [6.264, 4.364, 6.053], [3.501, 5.308, 11.086], [9.812, 10.28, 9.411], [2.093, 5.731, 10.321], [4.898, 4.13, 8.725], [9.691, 1.71, 11.036], [6.743, 2.852, 5.603], [3.355, 4.049, 6.186], [7.416, 3.734, 10.645], [0.94, 9.397, 7.436], [4.732, 4.597, 5.498], [8.635, 9.6, 5.585], [7.689, 8.446, 9.473], [4.534, 9.545, 22.136], [9.166, 1.301, 16.547], [5.738, 3.047, 19.39], [0.775, 7.63, 15.538], [10.134, 3.009, 16.893], [7.303, 0.799, 23.896], [2.005, 9.544, 21.93], [0.763, 2.546, 23.519], [7.303, 7.801, 23.908], [6.273, 10.272, 15.41], [7.303, 4.294, 23.902], [4.86, 4.3, 23.945], [2.651, 9.497, 19.451], [4.86, 7.794, 23.947], [4.539, 2.548, 22.131], [0.194, 5.672, 19.03], [8.745, 0.791, 20.258], [6.53, 8.743, 17.466], [1.283, 1.68, 16.355], [6.859, 1.051, 18.203], [6.008, 2.546, 23.525], [9.782, 9.545, 22.139], [2.849, 2.875, 16.271], [1.41, 4.251, 16.43], [7.878, 10.233, 16.704], [4.861, 0.798, 23.947], [7.254, 6.054, 21.947], [6.007, 9.545, 23.528], [0.267, 2.874, 18.836], [8.452, 4.28, 20.368], [9.848, 9.563, 19.748], [0.758, 6.046, 23.521], [7.771, 2.546, 19.519], [8.779, 5.75, 18.978], [4.534, 7.513, 15.863], [3.42, 7.796, 22.416], [6.003, 6.047, 23.528], [2.946, 4.364, 20.304], [7.002, 6.819, 14.532], [8.667, 7.798, 22.43], [1.03, 0.334, 19.512], [7.253, 9.547, 21.943], [4.407, 4.606, 18.826], [4.537, 6.048, 22.128], [10.115, 4.3, 23.95], [8.396, 3.735, 17.973], [2.056, 7.799, 23.894], [0.975, 8.227, 19.676], [9.783, 6.049, 22.135], [1.796, 2.308, 19.822], [4.864, 1.336, 18.574], [5.985, 5.902, 18.845], [3.423, 4.297, 22.413], [3.203, 2.71, 18.39], [8.499, 6.367, 17.113], [2.01, 2.548, 21.93], [3.48, 7.823, 20.317], [2.056, 4.293, 23.887], [4.748, 9.378, 16.538], [3.425, 0.796, 22.413], [8.671, 4.298, 22.428], [10.116, 0.797, 23.948], [9.786, 2.55, 22.136], [0.762, 9.544, 23.52], [8.606, 7.777, 20.115], [8.673, 0.797, 22.425], [2.056, 0.794, 23.884], [4.67, 9.799, 18.715], [1.805, 6.351, 19.892], [2.007, 6.052, 21.934], [10.114, 7.794, 23.952], [7.258, 2.552, 21.941], [0.721, 9.91, 16.169], [4.302, 1.165, 16.636], [4.323, 4.389, 16.807], [3.434, 0.875, 20.21], [9.288, 4.037, 15.28], [8.404, 4.576, 12.98], [9.022, 9.403, 15.131], [3.048, 6.119, 18.392], [9.461, 0.042, 13.037], [9.216, 6.891, 14.849], [2.657, 9.163, 17.41], [6.665, 3.667, 14.841], [6.391, 5.639, 16.309], [9.405, 9.448, 17.884], [3.246, 1.226, 12.517], [2.462, 6.394, 16.206], [6.128, 8.112, 19.703], [5.6, 1.631, 14.12], [3.839, 9.814, 14.254], [5.174, 7.772, 13.345]]}, "structure_after_r2SCAN": {"cell_angstrom": [10.5, 10.5, 29.0], "elements": "O O O O Si O O Si Si Si O O Si O O O O Si Si O O O O O Si Si O Si O O O O O Si Si Si O Si Si Si Si O O O O O O Si O O O O O O O O O O Si Si Si O O Si O O Si O O O Si O O O O O Hf O O Hf O O O O Hf O O O O O O O Hf O Hf O Hf O O Hf O O Hf Hf Hf Hf O Hf Hf O O Hf O O Hf O O O O O O Hf Hf O Hf O O O O O Hf Hf Hf O O Hf O Hf O O Hf O O O Pr O O O O O O O Pr Pr O O Pr O O Pr Pr Pr O Pr", "tags": "10110100000110001001000101100101011111111000110110010101111011101001000121111222212212211111221112221112111221121212212121112112121222221221122211111111111111111111", "positions_angstrom": [[3.085, 7.899, 9.186], [8.428, 9.501, 7.195], [1.077, 2.643, 9.487], [9.854, 4.322, 10.646], [6.46, 1.243, 5.718], [8.734, 8.3, 11.97], [7.334, 5.438, 5.435], [0.918, 10.482, 6.232], [5.293, 10.36, 7.963], [8.407, 6.592, 5.894], [3.147, 2.494, 5.801], [7.959, 6.152, 10.639], [7.654, 7.751, 10.873], [2.041, 4.934, 5.771], [6.105, 4.55, 7.685], [6.341, 0.931, 7.311], [4.719, 10.08, 9.498], [0.314, 2.493, 8.045], [7.405, 8.448, 7.89], [1.963, 10.213, 9.661], [0.814, 1.424, 6.955], [8.409, 8.034, 5.063], [5.873, 8.886, 7.502], [4.672, 5.217, 9.908], [0.693, 5.272, 6.639], [3.326, 9.346, 9.952], [3.279, 2.895, 13.926], [3.574, 0.929, 5.846], [9.287, 2.164, 8.438], [5.274, 2.66, 9.326], [3.861, 0.274, 7.322], [3.343, 3.624, 11.358], [2.281, 0.068, 5.334], [0.659, 9.464, 9.036], [2.591, 10.126, 12.816], [8.326, 4.681, 11.119], [8.058, 1.911, 13.434], [1.749, 6.896, 9.212], [8.955, 1.128, 9.618], [8.138, 3.457, 13.929], [2.664, 2.659, 12.435], [7.872, 6.982, 7.386], [10.147, 10.115, 5.284], [5.003, 0.852, 5.048], [3.218, 9.14, 11.599], [0.565, 7.956, 9.632], [0.218, 3.897, 7.304], [6.359, 2.235, 10.473], [1.062, 2.96, 12.233], [9.927, 5.966, 5.868], [1.153, 6.205, 7.867], [6.161, 8.067, 11.289], [7.592, 0.254, 5.058], [1.015, 10.045, 13.197], [3.555, 4.084, 7.812], [7.384, 1.014, 9.929], [3.724, 6.011, 12.406], [5.692, 1.726, 11.806], [0.227, 2.983, 10.847], [6.264, 4.364, 6.053], [3.481, 5.222, 11.044], [9.819, 10.268, 9.471], [2.104, 5.751, 10.299], [4.898, 4.13, 8.725], [9.654, 1.733, 11.002], [6.743, 2.852, 5.603], [3.355, 4.049, 6.186], [7.314, 3.554, 10.585], [0.94, 9.397, 7.436], [4.732, 4.597, 5.498], [8.635, 9.6, 5.585], [7.795, 8.501, 9.433], [4.387, 9.415, 21.651], [9.072, 1.12, 16.128], [5.668, 2.936, 18.912], [0.648, 7.471, 15.061], [10.084, 2.808, 16.456], [7.156, 0.668, 23.411], [1.858, 9.413, 21.445], [0.616, 2.415, 23.033], [7.156, 7.671, 23.422], [6.14, 10.134, 14.983], [7.156, 4.164, 23.417], [4.713, 4.169, 23.459], [2.54, 9.362, 19.014], [4.712, 7.663, 23.462], [4.391, 2.417, 21.646], [0.054, 5.566, 18.53], [8.636, 0.651, 19.784], [6.392, 8.558, 17.025], [1.22, 1.49, 15.916], [6.76, 0.89, 17.753], [5.861, 2.416, 23.04], [9.634, 9.414, 21.654], [2.767, 2.702, 15.906], [1.362, 4.072, 16.036], [7.739, 10.058, 16.318], [4.714, 0.667, 23.462], [7.107, 5.924, 21.462], [5.86, 9.415, 23.043], [0.144, 2.728, 18.427], [8.312, 4.164, 19.884], [9.743, 9.409, 19.307], [0.611, 5.916, 23.036], [7.699, 2.424, 19.04], [8.639, 5.574, 18.404], [4.354, 7.401, 15.469], [3.273, 7.665, 21.93], [5.855, 5.916, 23.043], [2.834, 4.251, 19.824], [6.8, 6.89, 14.061], [8.52, 7.667, 21.944], [0.919, 0.196, 19.036], [7.106, 9.417, 21.458], [4.322, 4.496, 18.357], [4.39, 5.917, 21.643], [9.968, 4.169, 23.464], [8.343, 3.59, 17.498], [1.909, 7.668, 23.409], [0.87, 8.088, 19.212], [9.636, 5.919, 21.65], [1.685, 2.162, 19.366], [4.783, 1.217, 18.184], [5.891, 5.799, 18.393], [3.276, 4.166, 21.928], [3.122, 2.572, 17.98], [8.365, 6.22, 16.557], [1.863, 2.418, 21.445], [3.375, 7.671, 19.84], [1.909, 4.162, 23.402], [4.57, 9.278, 16.152], [3.278, 0.666, 21.928], [8.524, 4.167, 21.942], [9.969, 0.667, 23.462], [9.638, 2.419, 21.65], [0.614, 9.413, 23.035], [8.456, 7.675, 19.655], [8.526, 0.666, 21.94], [1.909, 0.663, 23.399], [4.575, 9.676, 18.303], [1.684, 6.194, 19.382], [1.86, 5.922, 21.449], [9.967, 7.664, 23.466], [7.111, 2.421, 21.456], [0.57, 9.716, 15.8], [4.259, 1.062, 16.245], [4.278, 4.233, 16.37], [3.315, 0.74, 19.768], [9.378, 3.861, 14.866], [8.351, 4.619, 12.745], [8.883, 9.272, 14.733], [2.927, 5.981, 17.882], [9.224, -0.087, 12.754], [9.047, 6.871, 14.215], [2.541, 9.078, 16.992], [6.68, 3.726, 14.605], [6.184, 5.758, 15.876], [9.288, 9.278, 17.449], [2.917, 1.09, 12.18], [2.317, 6.193, 15.676], [6.011, 7.972, 19.289], [5.594, 1.712, 14.034], [3.531, 9.745, 14.089], [4.949, 7.82, 13.076]]}, "notes_on_the_results": {"known_limit": "Where our DFT code holds a lanthanide's 4f shell in the core, it uses pslibrary's PAW files with an added f projector. That projector was set by agreement with VASP, so a repeat in VASP isn't wholly independent. "}, "run_times": ["melt and quench of 2 cells with the learned potential PET-MAD, 64 runs (164 atoms): 1,977 to 4,476 s each on 4 vCPUs (AMD EPYC, Intel Xeon).", "r²SCAN relaxation in our DFT code, 128 runs (164 atoms): 141 to 1,120 s each on 16 vCPUs (AMD EPYC, Intel Xeon).", "HSE06 single point in our DFT code, 4 runs (164 atoms): 504 to 854 s each on 16 vCPUs (AMD EPYC, Intel Xeon)."]}